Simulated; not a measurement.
{"formula": "LaCoCuAl5", "space_group": "Imm2", "property": "electric field gradients and quadrupole couplings", "method": {"name": "r²SCAN", "program": "dft", "known_error": "In our tests on 74 crystals, 83 quadrupole couplings of various elements lay typically 10% from the measured ones, and within 25% four times in five, though small ones can be far off."}, "notes": ["The gradients are for atoms at rest. Vzz is the tensor's principal value of largest size. A coupling is the size of eQVzz/h, for the isotope's tabulated quadrupole moment Q (Stone, IAEA, INDC(NDS)-0833, 2021). A site's number counts its element's sites in the structure's order.", "At La, Co, Al1, Al2 and Al3, a coarser mesh of k-points may change the gradient by up to a quarter, or by 0.04 × 10²¹ V/m² where it is small.", "The remaining notes are on the crystal's structure and ground state.", "r²SCAN puts the magnetic metals Cr, Fe and Co too low in energy beside many of their compounds, so one that has been made can seem unstable, most of all where that element is among its competing phases."], "values": {"sites": {"La": {"Vzz_1e21_V_per_m2": 12.8, "asymmetry": 0.03, "isotope": "139La", "quadrupole_coupling_size_MHz": 64.0, "highest_NQR_line_MHz": 13.7}, "Co": {"Vzz_1e21_V_per_m2": 2.01, "asymmetry": 0.68, "isotope": "59Co", "quadrupole_coupling_size_MHz": 20.4, "highest_NQR_line_MHz": 4.16}, "Cu": {"Vzz_1e21_V_per_m2": 1.4, "asymmetry": 0.43, "Vzz_axis": "along b", "isotope": "63Cu", "quadrupole_coupling_size_MHz": 7.43, "highest_NQR_line_MHz": 3.83}, "Al1": {"Vzz_1e21_V_per_m2": -4.34, "asymmetry": 0.02, "isotope": "27Al", "quadrupole_coupling_size_MHz": 15.4, "highest_NQR_line_MHz": 4.61}, "Al2": {"Vzz_1e21_V_per_m2": 2.46, "asymmetry": 0.25, "isotope": "27Al", "quadrupole_coupling_size_MHz": 8.72, "highest_NQR_line_MHz": 2.58}, "Al3": {"Vzz_1e21_V_per_m2": -1.98, "asymmetry": 0.34, "isotope": "27Al", "quadrupole_coupling_size_MHz": 7.03, "highest_NQR_line_MHz": 2.06}}}, "structure": {"cell": {"a": 4.016, "b": 7.067, "c": 9.709}, "sites": [["La", "2a", 0, 0, 0], ["Co", "2b", 0, 0.5, 0.234], ["Cu", "2b", 0, 0.5, 0.7595], ["Al", "2b", 0, 0.5, 0.0017], ["Al", "4d", 0, 0.182, 0.6622], ["Al", "4d", 0, 0.1951, 0.3423]], "relaxed_in": "r²SCAN", "starting_structure": "a calculated one from the Open Quantum Materials Database"}, "ground_state": {"method": "r²SCAN", "program": "dft", "energy_above_hull_meV_per_atom": 24, "magnetic_order": "none"}, "notes_on_the_results": {"notes": ["By Löwdin's projections, Cu's d orbitals hold 9.68 electrons, and dxy + dx²−y² − (dxz + dyz)/2 − dz² is +0.01, with z along the axis of Vzz. These counts move charge from anions to cations, so they compare only between sites with like neighbours, and to about 0.03 electron. A positive imbalance makes Vzz more positive, but uneven p orbitals, which aren't counted, often outweigh it."]}, "run_times": {"this_property": ["r²SCAN single point with electric field gradients, 2 runs (8 atoms): 17 s (1,536 k-points) and 40 s (2,880 k-points) on 16 vCPUs (AMD EPYC).", "r²SCAN single point (8 atoms, 640 k-points): 35 s on 4 vCPUs (AMD EPYC).", "Together these used 18 vCPU-minutes."]}}